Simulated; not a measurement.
{"formula": "AcCrO4", "space_group": "I4_1/amd", "property": "Bader charges", "method": {"name": "r²SCAN+U (U = 1 eV on Cr), with Bader's analysis of the density", "program": "our DFT code", "known_error": "In our tests on over 100 crystals, our DFT code's and VASP's mean charges of an element differed by 0.01 e in the median, and by about 0.3 e at most, in perchlorates, where our DFT code's match a calculation with all the electrons."}, "notes": ["A Bader charge is not an oxidation state: in a salt it's usually smaller, and in an alloy it also counts how the atoms share the space.", "Our own script averages the atoms' charges, and gives any maximum of the density on a bond between two like atoms of a non-metal or metalloid to those atoms.", "The values leave out spin–orbit coupling.", "The remaining notes are on the crystal's structure and ground state.", "r²SCAN+U can choose the wrong magnetic order, or give one to a crystal that really has none."], "structure": {"origin_choice": 2, "cell": {"a": 7.609, "c": 6.675}, "sites": [["Cr", "4a", 0, 0.75, 0.125], ["Ac", "4b", 0, 0.25, 0.375], ["O", "16h", 0, 0.0786, 0.7112]], "relaxed_in": "r²SCAN+U (U = 1 eV on Cr)", "starting_structure": "a calculated one from the Open Quantum Materials Database"}, "values": {"mean_charges_e": {"Cr": 2.12, "Ac": 2.38, "O": -1.12}, "mean_basin_volumes_Å3": {"Cr": 7.9, "Ac": 21.0, "O": 16.9}}, "ground_state": {"method": "r²SCAN+U", "program": "our DFT code", "energy_above_hull_meV_per_atom": 34, "magnetic_order": "antiferromagnetic"}, "notes_on_the_results": {"notes": ["The remaining notes are on the crystal's structure and ground state.", "The crystal lies 34 meV per atom above another structure of this formula, one built by analogy with a form of LaCrO₄, in space group P2_1/c.", "In our tests on oxides of tetravalent or pentavalent Cr, so narrow a gap in r²SCAN with a U was typically a quarter of HSE06's. So it may be several times too narrow, though the only one that we could set against measurement was too wide."]}, "run_times": {"this_property": ["Our DFT code, r²SCAN+U single point with Bader charges (12 atoms, 192 k-points, spin-polarised): 2.7 min on 4 vCPUs (Intel Xeon)."]}}